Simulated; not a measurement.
{"formula": "Ta4VRu5", "space_group": "P4/mmm", "property": "relaxed structure and formation energy", "method": {"name": "r²SCAN", "program": "dft", "known_error": "On alloys and other crystals with few anions or none in our tests, it missed measured formation enthalpies by 0.05 eV per atom and volumes by 1.5% on average. Its competing phases and elements may have used any of our builds. Put on one zero, their energies agreed within 0.13 meV per atom in nine of ten, but about one magnetic run in fifty ended in another state."}, "notes": ["A learned potential took the relaxation's first steps, and DFT finished it. No distortion of lower symmetry was looked for, except any that an order of spins or orbitals brings, so the crystal may be unstable against one.", "The values with spin–orbit coupling rest on a further run, with no atom moved. All the others leave it out.", "The hull is built from a list of measured and predicted phases of these elements, in the same method. Most of those were relaxed by a learned potential and then loosely by DFT, which in a few left the potential's cell as it was.", "In our tests the cohesive energies of 22 transition metals missed by 0.4 eV per atom on average, and a compound carries its elements' errors in proportion.", "The states at the Fermi level are averaged over about 0.1 eV.", "A label such as Ta1 counts that element's sites, in the structure's order.", "The formation energy is relative to bcc Ta, bcc V and hcp Ru.", "Our list of phases has no other structure of this formula, so none was compared.", "This is the lowest state found from eight collinear starts."], "structure": {"cell": {"a": 3.011, "c": 16.839}, "sites": [["Ta", "2g", 0, 0, 0.1934], ["Ta", "2g", 0, 0, 0.3981], ["V", "1a", 0, 0, 0], ["Ru", "1d", 0.5, 0.5, 0.5], ["Ru", "2h", 0.5, 0.5, 0.0855], ["Ru", "2h", 0.5, 0.5, 0.3007]], "relaxed_in": "r²SCAN", "before_relaxation": {"source": "a calculated one from the Alexandria database", "space_group": "P4/mmm", "cell": {"a": 3.03, "c": 16.971}, "sites": [["Ta", "2g", 0, 0, 0.1929], ["Ta", "2g", 0, 0, 0.398], ["V", "1a", 0, 0, 0], ["Ru", "1d", 0.5, 0.5, 0.5], ["Ru", "2h", 0.5, 0.5, 0.0853], ["Ru", "2h", 0.5, 0.5, 0.2995]]}}, "values": {"formation_energy_eV_per_atom": -0.336, "energy_above_hull_meV_per_atom": 79, "cohesive_energy_eV_per_atom": 7.13, "band_gap_eV": 0.0, "states_at_fermi_level_per_eV_per_atom": 0.89, "unenhanced_sommerfeld_coefficient_mJ_per_K2_per_mol_of_atoms": 2.1, "density_g_per_cm3": 13.93, "volume_Å3_per_atom": 15.26, "magnetic_order": "none", "formation_energy_with_spin_orbit_eV_per_atom": -0.343, "band_gap_with_spin_orbit_eV": 0.0, "states_at_fermi_level_with_spin_orbit_per_eV_per_atom": 0.88, "dimensions_of_bonding": 3, "is_polar": false, "nearest_neighbours_Å": {"V–Ru": 2.57, "Ta–Ru": 2.69}, "neighbours": {"Ta1": "8 Ru (4 at 2.79 and 4 at 2.80 Å), 5 Ta (4 at 3.01 and 1 at 3.45 Å) and 1 V at 3.26 Å", "Ta2": "8 Ru (4 at 2.69 and 4 at 2.73 Å) and 6 Ta (4 at 3.01, 1 at 3.43 and 1 at 3.45 Å)", "V": "8 Ru at 2.57 Å, 4 V at 3.01 Å and 2 Ta at 3.26 Å", "Ru1": "8 Ta at 2.73 Å and 4 Ru at 3.01 Å", "Ru2": "4 V at 2.57 Å, 4 Ta at 2.80 Å and 5 Ru (1 at 2.88 and 4 at 3.01 Å)", "Ru3": "8 Ta (4 at 2.69 and 4 at 2.79 Å) and 4 Ru at 3.01 Å"}, "lowest_mixture_of_other_formulas": [{"formula": "TaRu", "space_group": "P2/m", "share_of_atoms": 0.72, "formation_energy_eV_per_atom": -0.429, "structure_is_from": "our own calculations"}, {"formula": "Ta2VRu5", "space_group": "Pbam", "share_of_atoms": 0.16, "formation_energy_eV_per_atom": -0.384, "structure_is_by_analogy": true}, {"formula": "V2Ru", "space_group": "I4/mmm", "share_of_atoms": 0.12, "formation_energy_eV_per_atom": -0.374, "structure_is_from": "OQMD"}], "energy_above_that_mixture_meV_per_atom": 79}, "run_times": {"relaxation_and_ground_state": ["The learned potential PET-OMat, first guess at the structure, which DFT may not use (10 atoms): 7 s on 4 vCPUs (AMD EPYC).", "r²SCAN single point, 6 runs (10 atoms): from 8 s (256 k-points, light settings) to 27 s (256 k-points, spin-polarised, light settings) on 4 vCPUs, summing to 1.8 min.", "r²SCAN single point, 6 runs (20 atoms, spin-polarised): from 10 s (128 k-points, light settings) to 28 s (288 k-points) on 16 vCPUs (AMD EPYC), summing to 1.7 min.", "r²SCAN relaxation, 5 runs: from 11 s (10 atoms, 576 k-points, 4 steps) to 2.9 min (20 atoms, 288 k-points, spin-polarised, 6 steps) on 16 vCPUs (AMD EPYC), summing to 6.0 min.", "r²SCAN single point with band energies (10 atoms, 324 k-points, bands at 169 k-points): 11 s on 16 vCPUs (AMD EPYC).", "r²SCAN single point with density of states (10 atoms, 162 k-points, 1,296-point k-mesh for the density of states): 21 s on 4 vCPUs (Intel Xeon).", "r²SCAN+SOC single point with density of states (10 atoms, 162 k-points, 1,296-point k-mesh for the density of states): 24 s on 16 vCPUs (AMD EPYC).", "Together these used 2.4 vCPU-hours."]}}